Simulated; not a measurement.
{"formula": "Bi3O4F", "space_group": "R-3m", "property": "band gap", "method": {"name": "HSE06, without phonons or spin–orbit coupling, but for the values that name the coupling", "program": "dft", "known_error": "In our tests on 56 compounds of Tl, Pb or Bi, HSE06 without spin–orbit coupling missed the measured gap by 0.5 eV on average, and was usually too wide."}, "notes": ["The change that spin–orbit coupling makes to the gap is from HSE06 made self-consistent with it.", "In our tests on 16 gaps under 4 eV, HSE06 with the coupling was 0.2 eV narrower than measured on average, and it can be 1 eV narrower in an ionic crystal.", "Coordinates of k are in the reciprocal axes of the conventional cell."], "caution": "The crystal's structure or ground state is in some doubt; see the notes after the results.", "values": {"band_gap_eV": 3.35, "gap_type": "direct", "valence_top_at": "zone-boundary point k = (0.5, 0, 0.5)", "conduction_bottom_at": "zone-boundary point k = (0.5, 0, 0.5)", "least_direct_gap_eV": 3.35, "band_gap_with_spin_orbit_eV": 3.12, "gap_type_with_spin_orbit": "indirect, but nearly direct", "least_direct_gap_with_spin_orbit_eV": 3.14}, "structure": {"cell": {"a": 3.927, "c": 28.247}, "sites": [["Bi", "3a", 0, 0, 0], ["Bi", "6c", 0, 0, 0.2249], ["O", "6c", 0, 0, 0.0931], ["O", "6c", 0, 0, 0.3], ["F", "3b", 0, 0, 0.5]], "relaxed_in": "r²SCAN", "starting_structure": "a calculated one from the Alexandria database"}, "ground_state": {"method": "r²SCAN", "program": "dft", "energy_above_hull_meV_per_atom": 32, "band_gap_eV": 2.69, "band_gap_with_spin_orbit_eV": 2.44, "magnetic_order": "none"}, "notes_on_the_results": {"notes": ["The valence bands are as high at Γ, to within 0.01 eV.", "The remaining notes are on the crystal's structure and ground state.", "Another structure of this formula, one from the Materials Project in space group P2/c, lies 18 meV per atom below the crystal."]}, "run_times": {"this_property": ["HSE06 single point with band energies, 2 runs (8 atoms, bands at 2 k-points): 10 s (49 k-points) and 17 s (100 k-points) on 16 vCPUs (AMD EPYC).", "HSE06+SOC single point with band energies (8 atoms, 49 k-points, bands at 2 k-points): 64 s on 16 vCPUs (AMD EPYC).", "Together these used 24 vCPU-minutes."]}}